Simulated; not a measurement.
{"formula": "CaCu3Ga5", "space_group": "Cmcm", "property": "orbital make-up of the electronic states", "method": {"name": "r²SCAN, with Löwdin's projections of the states", "program": "our DFT code", "known_error": "In our tests on 61 crystals, our DFT code and VASP agreed within 0.05 eV on a centre and 1 point on a share nine times in ten, but another choice of orbitals often changes a share by 10 to 60% of itself, and typically moves a centre by 0.1 eV, or by 0.3 for an early metal's d and 0.7 for a metal's p."}, "notes": ["Our DFT code projects the states on free atoms' orbitals, made orthogonal by Löwdin's method, and our own script averages over energy, so counts and shares are approximate.", "A shell's centre is the mean energy of the middle 80% of its filled states, over all its element's atoms, and its marks are the means around their 10% and 90% points. Its count includes its share of the bonds, so a formally empty shell has one too.", "Energies are from the Fermi level, and states are counted down to −12 eV, or −17 for Ga 4s and Ga 4p. A shell may have gaps between its marks, so its centre is a mean and needn't be a level. Weight in a distant band can pull a mark far out, and the centre too.", "Densities of states are of both spins, and are converged to about 5%, except beside narrow peaks and in dips. Those at the Fermi level are averaged over about 0.1 eV, so beside a steep edge they take in its tail.", "The rest of the states lies in shells that aren't named, such as most elements' outer s, or in no orbital, as between the atoms. Most metals' empty p shells aren't projected on, so their neighbours' counts and shares take in part of that weight.", "The empty d shell of Ca is projected on for the shares, and not for the counts.", "The d shell of Ca is wide enough to take in part of the neighbours' states, so its weight at the Fermi level can be too high."], "values": {"filled_shells": {"Cu 3d": {"electrons_per_atom": 9.7, "centre_eV": -3.72, "lower_mark_eV": -4.7, "upper_mark_eV": -2.8}, "Ga 4s": {"electrons_per_atom": 1.2, "centre_eV": -6.61, "lower_mark_eV": -10.4, "upper_mark_eV": -1.6}, "Ga 4p": {"electrons_per_atom": 2.4, "centre_eV": -3.76, "lower_mark_eV": -8.6, "upper_mark_eV": -0.7}}, "states_at_the_fermi_level_per_eV_per_atom": 0.28, "mean_states_per_eV_per_atom_in_ranges_from_the_fermi_level": {"−1.5 to 0 eV": 0.34, "−0.3 to 0 eV": 0.31, "0 to 0.3 eV": 0.23, "0 to 1.5 eV": 0.25}, "shares_at_the_fermi_level_percent": {"Ga 4p": 55, "Ca 3d": 13, "Ga 4s": 11, "Cu 3d": 10, "the rest": 12}, "states_at_the_fermi_level_per_eV_per_atom_of_its_element": {"Ca 3d": 0.32, "Cu 3d": 0.081, "Ga 4s": 0.055, "Ga 4p": 0.27}}, "structure": {"cell": {"a": 3.935, "b": 12.31, "c": 12.693}, "sites": [["Ca", "4c", 0, 0.1561, 0.25], ["Cu", "4c", 0, 0.8677, 0.25], ["Cu", "8f", 0, 0.3905, 0.5419], ["Ga", "4a", 0, 0, 0], ["Ga", "8f", 0, 0.2007, 0.57], ["Ga", "8f", 0, 0.4459, 0.1524]], "relaxed_in": "r²SCAN", "starting_structure": "a calculated one from the Alexandria database"}, "ground_state": {"method": "r²SCAN", "program": "our DFT code", "energy_above_hull_meV_per_atom": 89, "magnetic_order": "none"}, "notes_on_the_results": {"notes": ["Within 1.5 eV of the Fermi level the density of states, per eV and atom and averaged over about 0.1 eV, is highest (0.42) at the upper end of that range. Within 1.5 eV of the Fermi level it is lowest (0.19) at +0.40 eV."]}, "run_times": {"this_property": ["Our DFT code, r²SCAN single point with density of states, 2 runs (18 atoms, 300 k-points, 1,944-point k-mesh for the density of states): 67 to 70 s each on 16 vCPUs (AMD EPYC).", "Of these, the runs added for the analysis of the shells (methods run: r²SCAN) used 18 vCPU-minutes.", "Of these, the runs added for the analysis of the Fermi level (methods run: r²SCAN) used 19 vCPU-minutes.", "A calculation may also rest on runs that weren't added for it."]}}